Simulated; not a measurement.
{"formula": "Y2BiRuO8", "space_group": "Cmmm", "property": "relaxed structure and formation energy", "method": {"name": "r²SCAN", "program": "dft", "known_error": "On oxides and halides in our tests, it missed measured formation enthalpies by 0.07 eV per atom and volumes by 1% on average. Its competing phases and elements may have used one too. Put on one zero, their energies agreed within 0.13 meV per atom in nine of ten, but about one magnetic run in fifty ended in another state."}, "notes": ["A learned potential took the relaxation's first steps, and DFT finished it. No distortion of lower symmetry was looked for, except any that an order of spins or orbitals brings, so the crystal may be unstable against one.", "The values with spin–orbit coupling rest on a further run, with no atom moved and the spins started along c. All the others leave it out. In our tests on four compounds of Pb, formation energies lay 0.12 eV per atom below measured enthalpies on average without the coupling, and 0.03 below with it.", "The hull is built from a list of measured and predicted phases of these elements, in the same method. Most of those were relaxed by a learned potential and then loosely by DFT, which in a few left the potential's cell as it was.", "In our tests the cohesive energies of 22 transition metals missed by 0.4 eV per atom on average, and a compound carries its elements' errors in proportion.", "Without spin–orbit coupling, which lowers free atoms of Tl, Pb, Bi and Po, the cohesive energy is too high.", "A label such as O1 counts that element's sites, in the structure's order.", "Our list of phases has no other structure of this formula, so none was compared.", "Its gap is called direct or indirect in the zone of the magnetic cell, which is twice as large as the crystal's primitive cell and folds its bands.", "The magnetic orders were compared without spin–orbit coupling, which is strong on Ru, and can change which is lowest.", "r²SCAN can choose the wrong magnetic order, or give one to a crystal that really has none."], "caution": "Some of these results are doubtful; see the notes after them.", "structure": {"cell": {"a": 6.935, "b": 7.102, "c": 6.648}, "sites": [["Y", "4k", 0, 0, 0.2534], ["Bi", "2b", 0.5, 0, 0], ["Ru", "2c", 0.5, 0, 0.5], ["O", "4g", 0.1983, 0, 0], ["O", "4h", 0.2318, 0, 0.5], ["O", "8n", 0, 0.3193, 0.2714]], "relaxed_in": "r²SCAN", "before_relaxation": {"source": "a calculated one from the Alexandria database", "space_group": "Cmmm", "cell": {"a": 7.035, "b": 7.206, "c": 6.728}, "sites": [["Y", "4k", 0, 0, 0.2543], ["Bi", "2b", 0.5, 0, 0], ["Ru", "2c", 0.5, 0, 0.5], ["O", "4g", 0.1948, 0, 0], ["O", "4h", 0.2293, 0, 0.5], ["O", "8n", 0, 0.3191, 0.2762]]}}, "values": {"formation_energy_eV_per_atom": -2.158, "energy_above_hull_meV_per_atom": 96, "cohesive_energy_eV_per_atom": 5.45, "band_gap_eV": 0.27, "gap_is_direct": false, "least_direct_gap_eV": 0.31, "density_g_per_cm3": 6.25, "volume_Å3_per_atom": 13.64, "magnetic_order": "antiferromagnetic", "kind_of_order_is_decided_in_this_method": true, "net_moment_μB_per_formula_unit": 0.0, "formation_energy_with_spin_orbit_eV_per_atom": -2.12, "band_gap_with_spin_orbit_eV": 0.28, "dimensions_of_bonding": 3, "is_polar": false, "nearest_neighbours_Å": {"Ru–O": 1.86, "Bi–O": 2.09, "Y–O": 2.17}, "neighbours": {"Y": "6 O (2 at 2.17, 2 at 2.27 and 2 at 2.30 Å) [YO₆ octahedron, angles 78 to 96°]", "Bi": "6 O (2 at 2.09 and 4 at 2.21 Å) [BiO₆ octahedron, angles 71 to 109°]", "Ru": "6 O (2 at 1.86 and 4 at 1.99 Å) [RuO₆ octahedron, angles 80 to 100°]", "O1": "1 Bi at 2.09 Å and 2 Y at 2.17 Å", "O2": "1 Ru at 1.86 Å and 2 Y at 2.30 Å", "O3": "1 Ru at 1.99 Å, 1 Bi at 2.21 Å and 1 Y at 2.27 Å"}, "shortest_distances_of_other_pairs_Å": {"Y–Y": 3.28, "Bi–Ru": 3.32, "Y–Ru": 3.84, "Y–Bi": 3.86}, "lowest_mixture_of_other_formulas": [{"formula": "YBiO4", "space_group": "P2/c", "share_of_atoms": 0.5, "formation_energy_eV_per_atom": -2.207, "structure_is_by_analogy": true}, {"formula": "YRuO4", "space_group": "P2_1/c", "share_of_atoms": 0.5, "formation_energy_eV_per_atom": -2.301, "structure_is_from": "Alexandria"}], "energy_above_that_mixture_meV_per_atom": 96}, "notes_on_the_results": {"notes": ["Through its 6 O, Y shares edges with 2 Y, and corners with 4 Bi and 4 Ru. Through its 6 O, Bi shares edges with 2 Ru, and corners with 8 Y. Through its 6 O, Ru shares edges with 2 Bi, and corners with 8 Y.", "The formation energy is relative to hcp Y (ferromagnetic in r²SCAN, unlike the real metal; the moments lower that metal by about 40 meV per Y atom), rhombohedral Bi, hcp Ru and O₂ molecules.", "Spin–orbit coupling changes the gap by at most a third, and on average narrows the direct gaps by under a third of the least one, so the bands are taken not to be inverted by it.", "Without a U, the gap in r²SCAN of a compound with moments on an open d shell can be several times too narrow."]}, "run_times": {"relaxation_and_ground_state": ["The learned potential PET-MAD, first guess at the structure, which DFT may not use (12 atoms): 11 s on 4 vCPUs (AMD EPYC).", "r²SCAN single point, 6 runs (12 atoms): from 10 s (192 k-points, light settings) to 20 s (256 k-points, spin-polarised, light settings) on 4 vCPUs (AMD EPYC), summing to 94 s.", "r²SCAN single point, 8 runs (spin-polarised): from 10 s (24 atoms, 96 k-points, light settings) to 22 s (24 atoms, 245 k-points) on 16 vCPUs (AMD EPYC), summing to 2.0 min.", "r²SCAN relaxation (12 atoms, 256 k-points, spin-polarised, 8 steps): 21 s on 16 vCPUs (AMD EPYC).", "r²SCAN single point with band energies, 3 runs (24 atoms, spin-polarised): from 12 s (36 k-points, bands at 11 k-points) to 32 s (245 k-points, bands at 82 k-points) on 16 vCPUs (AMD EPYC), summing to 65 s.", "r²SCAN+SOC single point with band energies, 2 runs (24 atoms, 36 k-points): 84 s (bands at 11 k-points) and 9.5 min (with a search for the band edges over many further k-points) on 16 vCPUs (AMD EPYC).", "Together these used 3.9 vCPU-hours."]}}